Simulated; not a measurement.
{"formula": "Sc2S", "space_group": "P6_3/mmc", "property": "magnetic ground state among collinear orders", "method": {"name": "r²SCAN", "program": "dft", "known_error": "On metals with no moment on V to Ni or in an f shell in our tests, it told rightly whether a magnet has a net moment or is an antiferromagnet in 4 of 7, gave moments to 7 of 18 that have no magnetic order, and made weak magnets' moments several times too large. Its competing phases and elements may have used any of our builds. Put on one zero, their energies agreed within 0.13 meV per atom in nine of ten, but about one magnetic run in fifty ended in another state."}, "notes": ["The moments are spins alone, and a site's is that within a sphere whose radius is about 0.4 of its atom's shortest bond.", "r²SCAN can give a metal moments that are too large, or that the real one lacks, and can choose the wrong order."], "caution": "Some of these results are doubtful; see the notes after them.", "structure": {"cell": {"a": 3.468, "c": 11.944}, "sites": [["Sc", "4f", "1/3", "2/3", 0.1072], ["S", "2b", 0, 0, 0.25]], "relaxed_in": "r²SCAN", "starting_structure": "a calculated one from the Alexandria database"}, "values": {"magnetic_order": "ferromagnetic", "kind_of_order_is_decided_in_this_method": false, "net_moment_μB_per_formula_unit": 1.45, "magnetisation_T": 0.27, "site_moments_μB": {"Sc": 0.32}, "spin_polarisation_at_fermi_level_percent": -54, "list_of_orders": [{"order": "parallel spins", "energy_meV_per_magnetic_atom": 0}, {"order": "spins opposed in half of the Sc–Sc pairs at 3.25 Å, half at 3.41 Å and half at 4.86 Å", "energy_meV_per_magnetic_atom": 3.0}, {"order": "spins opposed in all of the Sc–Sc pairs at 3.25 Å, none at 3.41 Å and none at 4.86 Å (0.2 μB on Sc)", "energy_meV_per_magnetic_atom": 4.5}, {"order": "spins opposed in none of the Sc–Sc pairs at 3.25 Å, all at 3.41 Å and all at 4.86 Å", "energy_meV_per_magnetic_atom": 5.8}]}, "ground_state": {"method": "r²SCAN", "program": "dft", "energy_above_hull_meV_per_atom": 70}, "notes_on_the_results": {"notes": ["By their coarse meshes of k-points, the list's energies can be several meV off.", "The polarisation is averaged over about 0.1 eV, and is negative since it favours the minority spin.", "Another structure of this formula, one from OQMD in space group P4/nmm, lies 50 meV per atom below the crystal.", "The magnetic order is undecided, since the lowest states are too close to rank with confidence. One of them has a net moment of 0.7 μB per formula unit, and the values are for another.", "This is the lowest state found from 11 collinear starts. The list's distances and energies, per Sc, are from rougher runs with fewer k-points, on the structure relaxed from parallel spins. With the two compared states relaxed and with the full k-points, the best other state lies 3.8 meV per Sc higher. The list leaves out further states, from +7.8 up."]}}